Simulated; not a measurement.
{"formula": "ZnGeAs2", "space_group": "I-42d", "property": "the elastic constants, and the bulk, shear and Young's moduli, in a hybrid", "method": {"name": "small strains in a hybrid, starting from the crystal as relaxed in B3LYP", "program": "dft", "run_in": "B3LYP", "as_run": ["The DFT code strained the relaxed crystal in B3LYP. Its stresses are corrected for a coarse k-mesh by runs of r²SCAN."], "in_general": "The crystal is strained slightly along each independent direction, in the hybrid that relaxed it and its own magnetic order. Each cell's atoms are relaxed on a coarse k-mesh, and r²SCAN's change of stress on a fine one corrects for that, except in a magnetic or correlated insulator, or where a strain nearly closes r²SCAN's gap. The moduli are Hill's means at 0 K. The DFT code relaxes the crystal and each strained cell's atoms, and gives the stresses. Our own scripts combine them and fit the constants."}, "notes": ["The DFT code strained the relaxed crystal in B3LYP. Its stresses are corrected for a coarse k-mesh by runs of r²SCAN."], "structure": {"cell": {"a": 5.783, "c": 11.405}, "sites": [["Zn", "4a", 0, 0, 0], ["Ge", "4b", 0, 0, 0.5], ["As", "8d", 0.2533, 0.25, 0.125]], "relaxed_in": "B3LYP", "starting_structure": "a measured one from the Crystallography Open Database"}, "values": {"bulk_modulus_in_GPa": 59, "shear_modulus_in_GPa": 42, "Young's_modulus_in_GPa": 101}, "notes_on_the_results": {"notes": ["Elastic constants in GPa (atoms relaxed under strains of about 1%, x along a and y in the plane of a and b): C₁₁ = 98.8, C₁₂ = 39.2, C₁₃ = 40.4, C₃₃ = 98.0, C₄₄ = 53.0, C₆₆ = 51.5.", "A polycrystal, by Hill's mean: bulk modulus 59.5 GPa, shear modulus 41.5 GPa, Young's modulus 101 GPa, Poisson's ratio 0.22.", "Held at the hybrid's lattice and not its own, and with its atoms relaxed, r²SCAN gives a bulk modulus of 53.2 GPa and a shear modulus of 40.7 GPa."]}, "run_times": {"this_calculation": ["r²SCAN relaxation in a fixed cell for the elastic constants, 5 runs (8 atoms, 12×12×12 k-mesh): from 46 s (3 steps) to 4.8 min (5 steps) on 16 vCPUs, summing to 12 min.", "B3LYP relaxation in a fixed cell for the elastic constants, 4 runs (8 atoms, 75 k-points): from 76 s (2 steps) to 2.8 min (3 steps) on 16 vCPUs (AMD EPYC), summing to 8.9 min.", "r²SCAN single point for the elastic constants, 4 runs (8 atoms, 75 k-points): 6 to 8 s each on 4 vCPUs (AMD EPYC), summing to 29 s.", "r²SCAN single point for the elastic constants, 4 runs (8 atoms, 12×12×12 k-mesh): 17 to 71 s each on 16 vCPUs, summing to 2.4 min.", "Together these used 6.3 vCPU-hours."]}}